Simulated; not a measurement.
{"material": "amorphous Zn₅₀In₃₉Sn₁₁ oxide", "nominal_atomic_percent": {"In": 16.92, "O": 56.62, "Sn": 4.77, "Zn": 21.69}, "how_its_cells_were_made": "The learned potential PET-MAD-S 1.6 cooled 6 melts of about 98 atoms (starting temperature 2800 to 3500 K) at 61 to 77 K/ps, with its pressure corrected to DFT's, to 45% of their starting temperature, and then to 300 K in a few ps. VASP, in r²SCAN+rVV10 without spin, then relaxed each glass's atoms and volume at 0 K. Springs kept the hot anions from pairing. So fast a quench leaves more disorder than a real glass has, and the composition may really crystallise or unmix.", "cell": "Number 3 of 6. One cell's values scatter about the glass's.", "atoms_in_the_cell": {"In": 16, "O": 55, "Sn": 5, "Zn": 21}, "structure": {"method": "A learned potential's quench, last relaxed in r²SCAN+rVV10 by our DFT code.", "cubic_cell_side_angstrom": 10.683, "positions_angstrom": {"In": [[6.47, 3.2, 0.58], [3.47, 7.14, 8.58], [0.88, 7.04, 6.51], [1.67, 7.64, 1.22], [8.21, 8.3, 6.0], [2.47, 9.81, 4.05], [9.2, 5.2, 4.28], [2.09, 1.93, 1.55], [8.53, 10.44, 8.34], [8.12, 0.09, 3.26], [5.5, 8.79, 3.12], [10.47, 10.45, 0.87], [10.35, 8.04, 3.59], [9.17, 2.69, 2.07], [3.87, 10.06, 10.68], [4.32, 4.27, 2.78]], "O": [[6.24, 7.51, 1.64], [1.42, 8.34, 5.0], [3.53, 8.32, 3.07], [2.3, 3.52, 3.28], [8.56, 9.7, 1.52], [5.36, 10.32, 1.32], [1.25, 6.49, 2.9], [0.87, 9.26, 2.38], [9.5, 8.6, 7.8], [4.36, 2.65, 1.08], [8.3, 2.1, 3.93], [6.15, 10.6, 3.88], [6.76, 2.06, 6.29], [5.68, 4.34, 9.68], [7.02, 1.83, 9.4], [2.02, 2.67, 6.16], [2.83, 5.09, 8.83], [10.2, 4.34, 2.69], [7.0, 9.84, 6.9], [0.35, 6.15, 0.08], [10.03, 3.74, 5.62], [7.19, 9.44, 9.67], [5.47, 7.09, 9.49], [1.74, 0.28, 7.78], [6.62, 7.64, 4.58], [7.21, 4.99, 4.87], [1.53, 7.89, 8.31], [3.23, 8.03, 10.65], [7.16, 6.81, 7.2], [9.64, 1.0, 6.93], [3.86, 0.17, 5.6], [0.06, 1.4, 2.08], [8.62, 3.83, 0.36], [10.55, 5.85, 8.01], [9.76, 6.88, 5.37], [0.24, 8.78, 10.42], [4.22, 9.75, 8.69], [6.41, 4.46, 2.25], [7.82, 4.17, 8.16], [7.36, 1.55, 1.58], [8.38, 6.7, 10.1], [9.68, 0.73, 9.8], [1.67, 3.6, 0.39], [3.03, 0.81, 3.06], [5.2, 4.61, 6.94], [4.93, 2.6, 3.96], [9.13, 9.5, 4.52], [10.63, 3.23, 8.58], [2.1, 5.5, 5.79], [4.52, 5.84, 4.19], [3.54, 5.5, 1.24], [4.16, 2.34, 8.01], [2.01, 0.26, 0.13], [4.49, 7.53, 6.81], [8.86, 6.68, 2.63]], "Sn": [[5.68, 6.22, 5.8], [10.19, 7.36, 9.25], [6.91, 5.83, 8.93], [0.68, 1.83, 7.41], [6.05, 2.98, 7.97]], "Zn": [[7.64, 8.26, 0.52], [6.62, 3.19, 4.52], [6.92, 6.19, 2.96], [5.85, 0.3, 5.77], [8.73, 2.13, 5.77], [3.3, 1.92, 4.78], [3.61, 4.12, 10.44], [5.04, 1.17, 2.56], [7.02, 0.22, 0.22], [1.01, 4.66, 9.52], [1.37, 4.77, 1.96], [2.78, 6.74, 4.2], [9.5, 4.46, 7.32], [3.67, 0.51, 7.53], [9.37, 5.56, 1.08], [8.99, 2.56, 9.6], [3.26, 4.14, 7.14], [1.25, 4.01, 4.86], [1.39, 9.73, 9.12], [5.86, 8.79, 8.18], [4.73, 6.85, 0.68]]}}, "density": {"method": "The volume that VASP's r²SCAN+rVV10 gave after the learned potential's quench.", "known_error": "It was 4% from the measured density (root mean square) in 45 oxide glasses and dense films.", "g_per_cm3": 6.38}, "thermal_conductivity": {"method": "Calculated by the harmonic theory of Allen and Feldman, in r²SCAN+rVV10 without spin, by our plane-wave PAW DFT code. That relaxed the cell's atoms again at its volume, to 0.003 eV/Å, and found its force constants by perturbation theory, at 500 eV and Γ. They were interpolated to 4×4×4 wavevectors, with the long-ranged forces of the Born charges. A mode's diffusivity sums its couplings to the others by the heat flux, and we gave that sum's delta function a Gaussian's standard deviation of 0.96 meV, which is four spacings of the lower half of the modes. The modes have Bose–Einstein statistics, and the structure is frozen at every temperature. Anharmonicity, the long free paths of sound waves, any electrons' heat and a film's interfaces are left out.", "known_error": "It usually reads low, and it failed its check on films. For about 55 bulk oxide glasses at room temperature, it gave a median 0.8 of the measured value, and 0.65 to 1.1 for eight in ten. About a quarter of those were measured as diffusivities, which we multiplied by our own heat capacities. For 19 oxide and nitride films the median was 0.8 too, but that range was 0.5 to 1.6, and it predicted the changes between one laboratory's films no better than assuming none. In–Zn and In–Ga–Zn oxides read 0.45 to 0.75, and no oxide of Hf or Zr could be checked. Other temperatures are nearly unchecked, and the cold values can be much lower still, as Si₃N₄'s was at 100 K.", "cautions": ["Some of these results are doubtful; see the notes after them."], "at_300_k_w_per_m_k": 0.803, "along_x_y_and_z_at_300_k_w_per_m_k": [0.779, 0.789, 0.84], "by_temperature_w_per_m_k": {"100 K": 0.482, "150 K": 0.616, "200 K": 0.704, "250 K": 0.763, "300 K": 0.803, "400 K": 0.849, "500 K": 0.874, "600 K": 0.889}, "notes_on_the_results": {"cautions": ["In this cell, the Bragg reflections are near or over our limit for a glass, so there may be some crystalline order."]}}, "dielectric_response": {"method": "Perturbation theory in r²SCAN+rVV10 by our DFT code, on a shifted 2×2×2 mesh, with the ions' part from the harmonic modes at Γ. One soft mode can dominate that part in a cell.", "known_error": "These weren't themselves checked against measurements. In 356 oxide cells both constants were a median 2% above those of a method in VASP, whose static constant erred by about 25% against measured oxides. That one was 1.6 to 1.8 times too high for five of nine films with much La or Zr, and only 0.4 to 0.6 of the four highest measured constants, those of Nb₂O₅, SrTa₂O₆, LaLuO₃ and a bismuth borate.", "electronic_dielectric_constant": 4.43, "static_dielectric_constant": 19.2, "mean_born_charges_e": {"In": 3.21, "O": -2.13, "Sn": 3.91, "Zn": 2.19}}, "run_times": ["r²SCAN+rVV10 relaxation, perturbation theory with a field and Allen–Feldman sums in our DFT code (97 atoms): 758 s on 16 vCPUs (AMD EPYC)."]}